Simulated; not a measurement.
{"formula": "Ti3Te4", "space_group": "C2/m", "property": "magnetic moments under pressure", "method": {"name": "r²SCAN, from cells of slightly less and more volume with the shape and atoms relaxed, at 0 K", "program": "dft", "known_error": "In our tests of r²SCAN on three strongly magnetic metals, the net moment's fall with pressure was within 12% of the measured one in two of them, but three times too small in YFe₂, and in 29 crystals whose d ln m/d ln V was 1 or more, another meta-GGA found no magnetic order in half, and typically differed by a factor of two in the rest."}, "notes": ["The values leave out spin–orbit coupling.", "The remaining notes are on the crystal's structure and ground state.", "A crystal with this formula and space group has been made, but this one began from another, predicted structure, and needn't have the same arrangement of atoms.", "r²SCAN can give a metal moments that are too large, or that the real one lacks, and can choose the wrong order."], "caution": "Some of these results are doubtful; see the notes after them.", "values": {"log_moment_slope_with_log_volume": 1.59, "hydrostatic_bulk_modulus_GPa": 50.7}, "structure": {"cell": {"a": 14.707, "b": 3.875, "c": 7.056, "beta": 119.29}, "sites": [["Ti", "2a", 0, 0, 0], ["Ti", "4i", 0.2496, 0, 0.2021], ["Te", "4i", 0.1099, 0, 0.7684], ["Te", "4i", 0.3639, 0, 0.6956]], "relaxed_in": "r²SCAN", "starting_structure": "a calculated one from the Alexandria database"}, "ground_state": {"method": "r²SCAN", "program": "dft", "energy_above_hull_meV_per_atom": 0, "magnetic_order": "ferrimagnetic", "kind_of_order_is_decided_in_this_method": false}, "notes_on_the_results": {"notes": ["With 2% less and more volume (steps of 0.02 in ln V), and the shape and atoms relaxed, in the same magnetic order, the pressure changes by +1.06 and −0.97 GPa, which is a bulk modulus of 50.7 GPa. Each 1% of volume changes a by 0.34%, b by 0.31% and c by 0.31%, and the angles too.", "The integral of the spin density's size, which is 0.50 μB per atom, changes by −3.29% when squeezed and by +3.06% when stretched, so d ln m/d ln V is 1.59. The net moment changes by −0.031 and +0.024 μB per formula unit.", "Its elastic constants didn't settle whether the structure is mechanically stable, and these results are for it with its symmetry kept.", "The remaining notes are on the crystal's structure and ground state.", "The crystal's relaxation moved far from the starting structure.", "The magnetic order is undecided, since the lowest states are too close to rank with confidence."]}, "run_times": {"this_property": ["r²SCAN relaxation in a fixed cell, 7 runs (7 atoms, 512 k-points, spin-polarised): from 38 s (3 steps) to 65 s (4 steps) on 16 vCPUs (AMD EPYC), summing to 6.2 min."]}}